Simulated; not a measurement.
{"formula": "Ca3Ni2Zn2Sb4", "space_group": "P-3m1", "property": "orbital make-up of the electronic states", "method": {"name": "r²SCAN, with Löwdin's projections of the states", "program": "our DFT code", "known_error": "In our tests on 61 crystals, our DFT code and VASP agreed within 0.05 eV on a centre and 1 point on a share nine times in ten, but another choice of orbitals often changes a share by 10 to 60% of itself, and typically moves a centre by 0.1 eV, or by 0.3 for an early metal's d and 0.7 for a metal's p."}, "notes": ["Our DFT code projects the states on free atoms' orbitals, made orthogonal by Löwdin's method, and our own script averages over energy, so counts and shares are approximate.", "A shell's centre is the mean energy of the middle 80% of its filled states, over all its element's atoms, and its marks are the means around their 10% and 90% points. Its count includes its share of the bonds, so a formally empty shell has one too.", "In our tests against measurement (in arXiv:1505.05245 and arXiv:2007.11150), r²SCAN put the d states of Zn and Cd 1.6 to 3.2 eV too high.", "Energies are from the Fermi level, and states are counted down to −12 eV, or −17 for Zn 3d, Sb 5s and Sb 5p. A shell may have gaps between its marks, so its centre is a mean and needn't be a level. Weight in a distant band can pull a mark far out, and the centre too.", "Densities of states are of both spins, and are converged to about 5%, except beside narrow peaks and in dips. Those at the Fermi level are averaged over about 0.1 eV, so beside a steep edge they take in its tail.", "The rest of the states lies in shells that aren't named, such as most elements' outer s, or in no orbital, as between the atoms. Most metals' empty p shells aren't projected on, so their neighbours' counts and shares take in part of that weight.", "The empty d shell of Ca is projected on for the shares, and not for the counts.", "The d shell of Ca is wide enough to take in part of the neighbours' states, so its weight at the Fermi level can be too high.", "These states are calculated without spin–orbit coupling, which would split Sb 5p."], "caution": "The crystal's structure or ground state is in some doubt; see the notes after the results.", "structure": {"cell": {"a": 4.338, "c": 16.095}, "sites": [["Ca", "1a", 0, 0, 0], ["Ca", "2c", 0, 0, 0.2612], ["Ni", "2d", "1/3", "2/3", 0.1327], ["Zn", "2d", "1/3", "2/3", 0.5585], ["Sb", "2d", "1/3", "2/3", 0.3863], ["Sb", "2d", "1/3", "2/3", 0.8683]], "relaxed_in": "r²SCAN", "starting_structure": "a calculated one from the Alexandria database"}, "values": {"filled_shells": {"Ni 3d": {"electrons_per_atom": 9.0, "centre_eV": -1.27, "lower_mark_eV": -2.7, "upper_mark_eV": -0.5}, "Zn 3d": {"electrons_per_atom": 10.0, "centre_eV": -7.46, "lower_mark_eV": -7.6, "upper_mark_eV": -7.2}, "Sb 5s": {"electrons_per_atom": 1.7, "centre_eV": -9.53, "lower_mark_eV": -10.3, "upper_mark_eV": -5.9}, "Sb 5p": {"electrons_per_atom": 4.6, "centre_eV": -2.63, "lower_mark_eV": -4.7, "upper_mark_eV": -0.6}}, "states_at_the_fermi_level_per_eV_per_atom": 0.42, "mean_states_per_eV_per_atom_in_ranges_from_the_fermi_level": {"−1.5 to 0 eV": 1.13, "−0.3 to 0 eV": 0.6, "0 to 0.3 eV": 0.35, "0 to 1.5 eV": 0.21}, "shares_at_the_fermi_level_percent": {"Ni 3d": 45, "Sb 5p": 35, "Ca 3d": 12, "Sb 5s": 1, "the rest": 7}, "states_at_the_fermi_level_per_eV_per_atom_of_its_element": {"Ca 3d": 0.18, "Ni 3d": 1.05, "Zn 3d": 0.01, "Sb 5s": 0.008, "Sb 5p": 0.41}}, "ground_state": {"method": "r²SCAN", "program": "our DFT code", "energy_above_hull_meV_per_atom": 98, "magnetic_order": "ferromagnetic", "kind_of_order_is_decided_in_this_method": false}, "notes_on_the_results": {"notes": ["Within 1.5 eV of the Fermi level the density of states, per eV and atom and averaged over about 0.1 eV, is highest (2.30) at −0.95 eV. It stays above half of that from −1.18 to −0.78 eV. Within 1.5 eV of the Fermi level it is lowest (0.073) at +0.90 eV.", "The remaining notes are on the crystal's structure and ground state.", "The magnetic order is undecided, since the lowest states are too close to rank with confidence. DFT often gives a metal weak moments that the real one lacks, so this one's may not be real."]}, "run_times": {"this_property": ["Our DFT code, r²SCAN single point with density of states, 2 runs (11 atoms, 300 k-points, 1,296-point k-mesh for the density of states, spin-polarised): 32 to 38 s each on 16 vCPUs (AMD EPYC).", "Of these, the runs added for the analysis of the shells (methods run: r²SCAN) used 10 vCPU-minutes.", "Of these, the runs added for the analysis of the Fermi level (methods run: r²SCAN) used 8.5 vCPU-minutes.", "A calculation may also rest on runs that weren't added for it."]}}